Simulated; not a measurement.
{"formula": "LiAgPuBr6", "space_group": "P-31c", "property": "magnetic ground state among collinear orders", "method": {"name": "r²SCAN+U (U = 1 eV on Pu)", "program": "dft", "known_error": "Our tests don't give its error for the magnetic order of a compound of Np or Pu, and it can choose the wrong order, or give one to a crystal that really has none."}, "notes": ["The moments are spins alone, and a site's is that within a sphere whose radius is about 0.4 of its atom's shortest bond.", "The values with spin–orbit coupling rest on a further run, with no atom moved and the spins started along c. All the others leave it out. A small change in an actinide's spin doesn't show that the coupling matters little.", "The moments on plutonium are the spins alone, without the orbital moment, which opposes the spin and is usually as large or larger. The real moments on plutonium, and their order, may be quite different, or they may vanish. With five 5f electrons plutonium's real moment is about 1 μB at most, and with six it is zero, so a larger spin here doesn't mean a larger real moment."], "caution": "Some of these results are doubtful; see the notes after them.", "values": {"magnetic_order": "ferromagnetic", "kind_of_order_is_decided_in_this_method": false, "net_moment_μB_per_formula_unit": 4.0, "magnetisation_T": 0.18, "site_moments_μB": {"Pu": 4.08, "Br": -0.04}, "with_spin_orbit": {"sizes_of_spin_moments_μB": {"Pu": 3.86}, "net_spin_moment_μB_per_formula_unit": 3.87}, "without_it_on_the_same_k_points": {"sizes_of_spin_moments_μB": {"Pu": 4.08}, "net_spin_moment_μB_per_formula_unit": 4.0}, "list_of_orders": [{"order": "parallel spins", "energy_meV_per_magnetic_atom": 0}, {"order": "spins opposed in 2/3 of the Pu–Pu pairs at 6.88 Å and 1/3 at 7.59 Å", "energy_meV_per_magnetic_atom": 0.6}, {"order": "spins opposed in 2/3 of the Pu–Pu pairs at 6.88 Å and half at 7.59 Å", "energy_meV_per_magnetic_atom": 0.8}, {"order": "spins opposed in none of the Pu–Pu pairs at 6.88 Å and half at 7.59 Å", "energy_meV_per_magnetic_atom": 0.8}]}, "structure": {"cell": {"a": 6.876, "c": 12.944}, "sites": [["Li", "2c", "1/3", "2/3", 0.25], ["Ag", "2b", 0, 0, 0], ["Pu", "2d", "2/3", "1/3", 0.25], ["Br", "12i", 0.0006, 0.3453, 0.1258]], "relaxed_in": "r²SCAN+U (U = 1 eV on Pu)", "starting_structure": "a calculated one from the Alexandria database"}, "ground_state": {"method": "r²SCAN+U", "program": "dft", "energy_above_hull_meV_per_atom": 16}, "notes_on_the_results": {"notes": ["By their coarse meshes of k-points, the list's energies can be several meV off.", "The magnetic order is undecided, since the lowest states are too close to rank with confidence. One of them has opposed spins and no net moment, and the values are for another.", "This is the lowest state found from six collinear starts. The list's distances and energies, per Pu, are from rougher runs with fewer k-points, on the structure relaxed from parallel spins. With the full k-points, and relaxed only where that promised a gain, the best other state lies 0.6 meV per Pu higher. The gap depends on the order: in r²SCAN+U and on the same k-points, another state, with opposed spins and no net moment, has a gap that is 0.05 eV wider. The list leaves out further states, from +1.0 up.", "The electrons with a U may settle in several states, and this is the lowest that a search found in this cell."]}}